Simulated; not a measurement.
{"formula": "Sc5MgAg6", "space_group": "Immm", "property": "electric field gradients and quadrupole couplings", "method": {"name": "r²SCAN", "program": "dft", "known_error": "In our tests on 74 crystals, 83 quadrupole couplings of various elements lay typically 10% from the measured ones, and within 25% four times in five, though small ones can be far off."}, "notes": ["The gradients are for atoms at rest. Vzz is the tensor's principal value of largest size. A coupling is the size of eQVzz/h, for the isotope's tabulated quadrupole moment Q (Stone, IAEA, INDC(NDS)-0833, 2021). A site's number counts its element's sites in the structure's order."], "caution": "Some of these results are doubtful; see the notes after them.", "values": {"sites": {"Sc1": {"Vzz_1e21_V_per_m2": 0.73, "asymmetry": 0.18, "Vzz_axis": "along b", "isotope": "45Sc", "quadrupole_coupling_size_MHz": 3.89, "highest_NQR_line_MHz": 0.83}, "Sc2": {"Vzz_1e21_V_per_m2": -0.47, "asymmetry": 0.6, "Vzz_axis": "along b", "isotope": "45Sc", "quadrupole_coupling_size_MHz": 2.52, "highest_NQR_line_MHz": 0.52}, "Sc3": {"Vzz_1e21_V_per_m2": -0.17, "asymmetry": 0.1, "Vzz_axis": "along b", "isotope": "45Sc", "quadrupole_coupling_size_MHz": 0.886, "highest_NQR_line_MHz": 0.19}, "Mg": {"Vzz_1e21_V_per_m2": -0.2, "asymmetry": 0.4, "isotope": "25Mg", "quadrupole_coupling_size_MHz": 0.981, "highest_NQR_line_MHz": 0.286}, "Ag1": {"Vzz_1e21_V_per_m2": -1.0, "asymmetry": 0.38}, "Ag2": {"Vzz_1e21_V_per_m2": null}}}, "structure": {"cell": {"a": 4.802, "b": 6.807, "c": 14.423}, "sites": [["Sc", "2a", 0, 0, 0], ["Sc", "4i", 0, 0, 0.3344], ["Sc", "4j", 0.5, 0, 0.1681], ["Mg", "2d", 0.5, 0, 0.5], ["Ag", "4h", 0, 0.2537, 0.5], ["Ag", "8l", 0, 0.2468, 0.1671]], "relaxed_in": "r²SCAN", "starting_structure": "a calculated one from the Alexandria database"}, "ground_state": {"method": "r²SCAN", "program": "dft", "energy_above_hull_meV_per_atom": 9, "magnetic_order": "none"}, "notes_on_the_results": {"notes": ["In 10²¹ V/m², Vzz comes out as +0.47 (asymmetry 0.76) at Ag2. That isn't given as a value, since it changes much with the k-points.", "At Sc3, a coarser mesh of k-points changes the gradient by 17%.", "At Mg and Ag1, a coarser mesh of k-points may change the gradient by up to a quarter, or by 0.04 × 10²¹ V/m² where it is small."]}, "run_times": {"this_property": ["r²SCAN single point with electric field gradients, 2 runs (12 atoms): 11 s (432 k-points) and 22 s (960 k-points) on 16 vCPUs (AMD EPYC)."]}}